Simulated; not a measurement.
{"formula": "Ba4SnTe5", "space_group": "I4", "property": "dielectric response", "method": {"name": "r²SCAN perturbation theory for the field, and r²SCAN+rVV10 finite displacements for the vibrations, at 0 K", "program": "dft", "known_error": "In our tests against measurements, in r²SCAN, electronic permittivities of main-group and closed-shell compounds were typically 4% too high (65 crystals), and static ones from 20 to 40 were 16% off (20, mostly measured at room temperature)."}, "notes": ["The indices and the reflectance, at normal incidence, hold well below the gap and above the vibrations, and the polarisability is by Clausius and Mossotti's relation. A single permittivity is a mean over directions, and the single index and the reflectance follow from the mean electronic permittivity. The principal indices are listed lowest first, and the birefringence is their spread.", "Tensors have x along a and y in the plane of a and b, and a Born tensor is that of the atom at its site's listed position, with a row for each direction of the field. An element's sites are numbered in the structure's order.", "The listed frequencies are harmonic, at Γ and transverse, with each degenerate set given once. Stability away from Γ wasn't calculated.", "The static permittivity is for a cell that keeps its shape, so it leaves out any part from a piezoelectric strain.", "The values leave out spin–orbit coupling.", "The remaining notes are on the crystal's structure and ground state.", "The gap in r²SCAN+rVV10 is typically 20 to 30% too narrow, by our tests.", "With spin–orbit coupling a gap in r²SCAN+rVV10 is usually too narrow, so it needn't be nearer the real one than the gap without."], "values": {"static_permittivity": 22.1, "electronic_permittivity": 6.59, "ionic_permittivity": 15.5, "refractive_index": 2.57, "principal_refractive_indices": [2.524, 2.588, 2.588], "birefringence": 0.064, "reflectance_below_the_gap": 0.193, "electronic_polarisability_Å3_per_formula_unit": 64.4, "static_permittivity_tensor": [[27.1, 0, 0], [0, 27.1, 0], [0, 0, 12.1]], "electronic_permittivity_tensor": [[6.7, 0, 0], [0, 6.7, 0], [0, 0, 6.37]], "born_charges_e": [{"site": "Ba", "mean": 2.52, "tensor": [[2.74, 0.12, -0.03], [0.1, 2.3, -0.04], [-0.11, -0.34, 2.52]]}, {"site": "Sn", "mean": 3.41, "tensor": [[3.9, -0.01, 0], [0.01, 3.9, 0], [0, 0, 2.44]]}, {"site": "Te1", "mean": -2.47, "tensor": [[-2.16, 0.04, 0], [-0.04, -2.16, 0], [0, 0, -3.09]]}, {"site": "Te2", "mean": -2.76, "tensor": [[-2.62, -0.27, -0.04], [-0.24, -3.29, -0.07], [-0.07, -0.23, -2.36]]}], "infrared_active_frequencies_cm-1": [42, 44, 49, 65, 68, 76, 79, 91, 102, 105, 108, 108, 114, 119], "permittivity_that_each_adds": [9.27, 0.31, 0.57, 0.0, 1.16, 0.05, 0.55, 0.0, 0.93, 0.94, 0.21, 0.24, 0.89, 0.39], "other_optical_frequencies_cm-1": [48, 66, 74, 96, 108, 109], "highest_polar_longitudinal_frequency_cm-1": 145}, "structure": {"cell": {"a": 10.909, "c": 6.965}, "sites": [["Ba", "8c", 0.098, 0.2999, 0], ["Sn", "2a", 0, 0, 0.471], ["Te", "2a", 0, 0, 0.0463], ["Te", "8c", 0.0964, 0.2888, 0.4989]], "relaxed_in": "r²SCAN+rVV10", "starting_structure": "a calculated one from the Alexandria database"}, "ground_state": {"method": "r²SCAN+rVV10", "program": "dft", "energy_above_hull_meV_per_atom": 34, "magnetic_order": "none"}, "notes_on_the_results": {"notes": ["Of the 15.5 that the ions add to the mean permittivity, 9.27 comes from the vibration at 42 cm⁻¹ (kinetic energy 61% Sn, 27% Te and 12% Ba). The polar vibrations' mean frequency, weighted by what each adds and taken over inverse squares, is 49 cm⁻¹.", "The lowest optical vibration's kinetic energy is 61% Sn, 27% Te and 12% Ba, and the highest one's 53% Sn and 38% Te."]}, "run_times": {"this_property": ["r²SCAN+rVV10 finite-difference Γ-point phonons with their ground state (10 atoms, 45 k-points): 3.8 min on 16 vCPUs (Intel Xeon).", "r²SCAN DFPT permittivity and Born charges with their ground state (10 atoms, 45 k-points, 6×6×6 k-mesh for the density and further k-points of its own for the field's response): 66 s on 16 vCPUs (AMD EPYC).", "Together these used 78 vCPU-minutes."]}}